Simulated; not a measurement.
{"formula": "Sc3IrPd2Al3", "space_group": "P-62m", "property": "plasma frequency and Fermi velocity", "method": {"name": "r²SCAN", "program": "The DFT code and BoltzTraP2 26.3.1", "known_error": "In our tests on 28 metals, its plasma frequencies missed the measured ones by 13% in the median and were mostly too high, most of all in the magnets Fe and FeSn, at 1.7 and 2.6 times the measured."}, "notes": ["BoltzTraP2 interpolated the bands from 288 irreducible k-points. The sums over the Fermi surface are at 300 K, without spin–orbit coupling. The plasma frequency is Drude's, unscreened. All electrons are taken to have one mean free path λ, which isn't calculated. Correlations that make electrons heavier are left out."], "values": {"plasma_frequency_eV": 3.28, "rms_fermi_velocity_1e5_m_per_s": 3.44, "resistivity_times_mean_free_path_1e-16_ohm_m2": 17.1, "lowest_plasma_frequency_eV": 2.61, "highest_plasma_frequency_eV": 4.32, "resistivity_times_mean_free_path_along_best_axis_1e-16_ohm_m2": 9.14, "resistivity_times_mean_free_path_along_worst_axis_1e-16_ohm_m2": 30.5}, "structure": {"cell": {"a": 6.671, "c": 4.098}, "sites": [["Sc", "3f", 0.4071, 0, 0], ["Ir", "1a", 0, 0, 0], ["Pd", "2d", "1/3", "2/3", 0.5], ["Al", "3g", 0.7607, 0, 0.5]], "relaxed_in": "r²SCAN", "starting_structure": "a calculated one from the Open Quantum Materials Database"}, "ground_state": {"method": "r²SCAN", "program": "dft", "energy_above_hull_meV_per_atom": 34, "magnetic_order": "none"}, "notes_on_the_results": {"notes": ["The plasma frequency is 2.61 eV in the ab plane and 4.32 along c, with a root mean square of 3.28. On their own k-mesh, these sums have 0.61 states per eV and atom at the Fermi level.", "The resistivity times λ is 30.5 × 10⁻¹⁶ Ω m² in the ab plane and 9.14 along c, with a harmonic mean of 17.1."]}, "run_times": {"this_property": ["r²SCAN single point with band energies, 2 runs (9 atoms, 360 k-points): 20 s (bands at 48 k-points) and 25 s (bands at 126 k-points) on 4 vCPUs (AMD EPYC).", "r²SCAN single point with band energies, 3 runs (9 atoms, 360 k-points): from 13 s (bands at 288 k-points) to 18 s (bands at 320 k-points) on 16 vCPUs (AMD EPYC), summing to 49 s.", "BoltzTraP2, band interpolation and Boltzmann transport, 3 runs (9 atoms, 7 bands): from 5 s (48 irreducible k-points) to 5 s (288 irreducible k-points) on 4 vCPUs (AMD EPYC), summing to 15 s.", "Together these used 17 vCPU-minutes."]}}